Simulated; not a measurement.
{"formula": "TiGe2O6", "space_group": "C2/c", "property": "refractive index and optical absorption", "method": {"name": "r²SCAN by independent particles, moved to HSE06's gap, without excitons, local fields, phonons or spin–orbit coupling", "program": "dft", "known_error": "In our tests on 54 crystals with direct gaps over 1.2 eV, it missed the refractive index measured below the gap by 3% on average, while Abbe numbers were about a quarter too high, and absorption near the edge was often only half the measured."}, "notes": ["The onsets share the error of HSE06's gap. In our tests on 35 oxides of early transition metals to which it gave over 4 eV, HSE06's gap was always wider than the measured one, mostly an edge of absorption, by 1.0 eV on average.", "Coordinates of k are in the reciprocal axes of the conventional cell.", "The remaining notes are on the crystal's structure and ground state.", "In a wide-gap oxide of Ti, V, Nb, Ta, Mo or W, the gap in r²SCAN is typically 0 to 15% below the measured edge of absorption, by our tests."], "values": {"refractive_index_at_long_wavelengths": 1.86, "electronic_permittivity": 3.47, "refractive_index_at_589_nm": 1.9, "refractive_index_at_589_nm_by_polarisation": {"along c": 1.85, "along b": 1.89, "perpendicular to the bc plane": 1.96}, "birefringence_at_long_wavelengths": 0.106, "birefringence_at_589_nm": 0.119, "abbe_number": 32, "onset_of_direct_absorption_at_1_per_μm_eV": 5.32, "onset_above_band_gap_eV": 0.2, "onset_of_direct_absorption_at_10_per_μm_eV": 5.43, "direct_absorption_at_589_nm_per_μm": 0, "efficiency_of_an_ideal_solar_cell_0.5_μm_thick_by_direct_absorption_percent": 0.0}, "structure": {"cell": {"a": 9.968, "b": 8.891, "c": 5.554, "beta": 109.84}, "sites": [["Ti", "4e", 0, 0.1019, 0.25], ["Ge", "8f", 0.2049, 0.4139, 0.2571], ["O", "8f", 0.1076, 0.0681, 0.6252], ["O", "8f", 0.1345, 0.4768, 0.9442], ["O", "8f", 0.1418, 0.23, 0.2447]], "relaxed_in": "r²SCAN", "starting_structure": "a calculated one from the Materials Project"}, "ground_state": {"method": "r²SCAN", "program": "dft", "energy_above_hull_meV_per_atom": 51, "magnetic_order": "none"}, "notes_on_the_results": {"notes": ["Every transition is moved up by 1.33 eV, which makes the least direct gap 5.19 eV, as in HSE06. The band gap in HSE06 is 5.13 eV, and without phonons nothing is absorbed between the two.", "The transition across r²SCAN's least direct gap, at the zone-boundary point k = (1, 0, 0), is weak: its Kane energy 2|p|²/m is 0.04 eV, as a mean over polarisations. The first transition at that point whose mean Kane energy is 1 eV or more lies 0.33 eV higher.", "The polarisations' onsets lie close together: their spread, from where one reaches 1 per μm to where all do, is 0.05 eV.", "Up to 12 eV, the mean ε₂, smoothed by 0.1 eV, has peaks of 4.1 at 6.1 eV and 3.7 at 8.2 eV.", "The remaining notes are on the crystal's structure and ground state.", "The crystal's relaxation began in space group P2_1/c with 36 atoms in the primitive cell, and ended within 0.03 Å of the higher symmetry of space group C2/c."]}, "run_times": {"this_property": ["HSE06 single point with band energies (18 atoms, 30 k-points, bands at 5 k-points): 21 s on 16 vCPUs (AMD EPYC).", "r²SCAN single point with independent-particle optics (18 atoms, 75 k-points, 138 bands, k·p interpolation between the k-points): 70 s on 4 vCPUs (AMD EPYC).", "r²SCAN single point with independent-particle optics (18 atoms, 75 k-points, 1 k-point for the optics, 41 empty bands): 25 s on 4 vCPUs (AMD EPYC).", "Together these used 12 vCPU-minutes."]}}